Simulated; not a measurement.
{"property": "core-level binding energies and their shifts (XPS)", "surface": "bare MgO(100)", "species": "AcOH (acetic acid), adsorbed whole. 1 of its O is bonded to 1 Mg of the surface.", "structure_from": "r²SCAN+rVV10 in our DFT code relaxed it, after a search with a learned potential. It's the lowest structure found in which the adsorbate stays whole, but the search also met a lower product of a reaction. In that functional it lies at -0.62 eV from the clean slab and the free adsorbate.", "series": ["Core levels after adsorption of AcOH on bare oxides, changing the oxide"], "slab": "The slab was cut from the bulk crystal, with 3 planes, of which the lowest is held. Its back is bare and relaxed. Here its cell has 48 Mg, 50 O, 2 C and 4 H in all, on 1.41 nm², which makes 0.71 of the added species per nm².", "definition": "A binding energy is the energy that takes one electron out of that atom's core shell, with the other electrons relaxed and the nuclei held, as in the main line of an X-ray photoelectron spectrum (XPS). It counts from the clean face's vacuum level, with the substrate's own lines held where they are on the clean face, as spectra are aligned in practice. A measured spectrum counts from the sample's Fermi level, and so lies several eV lower, so it's the distances between the lines here, the substrate's included, that compare with one. A shift is this line less the other, so that a positive one is a higher binding energy. Its initial-state part is the change in the depth of the shell's Kohn–Sham level without a hole, and its final-state part is the rest, which is negative where the hole is better screened. Satellites, multiplets and vibrations are left out.", "method": "Plane-wave PAW DFT in VASP 6.6.1, in r²SCAN, HSE06 and PBEsol, all on that one structure, with a cutoff of 450 eV, real-space projectors, Gaussian smearing of 0.05 eV, the Γ point, and the Coulomb kernel cut off across the vacuum. The PAW files are Mg_GW, O, C and H. Each energy is the difference of two self-consistent total energies, with and without the hole (ΔSCF). The hole is spherical and has no spin, and the rest of the core is frozen. The runs have no spin. The electron leaves the slab. Our own classical correction turns the thin slab, with a hole in every cell, into a thick solid with one hole. It treats the hole as a charge in a layered dielectric (after Komsa and Pasquarello, Phys. Rev. Lett. 110, 095505, 2013), whose permittivity is the slab's own answer to a field in r²SCAN. With a hole the bands' fillings are held, with few or no empty bands, so VASP's warnings of too few bands and of their order are expected. The energy is minimised until a step gains under 3 meV, or for at most 16 steps (twice, if those still gain over 30), in PBEsol from the ground state's orbitals, and then in each other functional from the last one's. That aims at the state which grows out of the ground state, though where the hole pulls an empty level down, electrons can drift into it. Charges are Bader's, from critic2, and count the hole's own. They're only a rough guide to a shift, since a hole makes its atom's basin swell, and the border between two atoms of one element moves easily. So a species' gain of Bader electrons overstates what the hole draws from the slab, most of all where its atom is bonded to the surface. A bond here is a distance within about 0.4 Å of the sum of two covalent radii.", "scale": "The calculation gives only differences, so each functional is made to match one measured line of each element, which no shift depends on: O 1s at 539.9 eV in H2O gas (as given by Ozaki et al., 2016); C 1s at 290.84 eV in CH4 gas (as given by Wang and Chong, 2025); Mg 2p3/2 at 49.5 eV from the Fermi level in magnesium (as given by the X-Ray Data Booklet), with HSE06 made to match r²SCAN on MgCp2 gas instead. ", "known_errors": "Our lab check was on OH, water and small molecules on oxides, half of them on TiO₂. r²SCAN missed 14 measured shifts between two lines of one element in one sample by 0.30 eV on average, or 11% of their mean size (HSE06 by 0.31 eV and PBEsol by 0.29 eV), and by 1.1 at most, and had the right sign in 14 of the 14 of 0.2 eV or more. It missed 4 distances between lines of unlike elements by 0.34 eV on average, or 0.16% (HSE06 by 0.26 eV and PBEsol by 0.53 eV), and by 0.5 at most. That met our own marks. The scale of Mg is set in a metallic crystal, and carries over to other materials less well. On such scales r²SCAN's binding energies of gases were off from measurements by -0.1 to +0.1 eV for Sn, -1.2 to -0.3 eV for Ti, -1.1 to -0.3 eV for Cr, +0.3 to +0.4 eV for Fe and +0.2 to +0.9 eV for Co (at most 0.3%), and no other element was tested. A distance between such a line and another element's has that error too, and shifts between like compounds should be surer. On the molecules by which we chose the PAW files, r²SCAN's shifts differed on average from those of all-electron PySCF, whose whole core relaxes, by 0.03 eV for O (2%; 8 molecules; 0.05 eV in the final-state part alone), 0.05 eV for C (1%; 10 molecules; 0.03 eV in the final-state part alone) and 0.29 eV for Mg (12%; 4 molecules; 0.07 eV in the final-state part alone). In tests on a few insulators and semiconductors, a line moved by 0.03 eV on average and 0.16 at most with the holes twice as far apart, at the same coverage (21 holes, in PBEsol); by 0.03 eV on average and 0.10 at most with a thicker slab (9 holes, in PBEsol); by 0.01 eV on average and 0.08 at most with a finer k-mesh (15 holes, in PBEsol); by 0.03 eV on average and 0.13 at most with a cutoff of 600 eV and exact projectors (9 holes, in r²SCAN). Between our thin slabs of one compound, the distance of the substrate's own lines from each other varies by up to about 0.4 eV (0.7 in SrTiO₃). No shift of a surface species from a free molecule was checked against measurements, and such a one also has the error of the face's vacuum level. The lines are for this coverage, and include the field of the species in the other cells. In three PBEsol tests outside metals, a quarter of the coverage moved a line by 0.14 to 0.37 eV, or 14 to 27% of the species' change to the vacuum level. A line also depends on its structure: bonds 0.02 Å shorter moved one molecule's Hf 4f by 0.22 eV.", "substrate": {"about": "Its own lines are of a hole on one atom near the clean slab's middle, which is only 2 Å under its outermost atoms, moved by their initial-state shifts to the mean of that element's atoms there.", "binding_energy_eV": {"Mg 2p3/2": {"r²SCAN": 53.14, "HSE06": 53.14, "PBEsol": 53.01}, "O 1s": {"r²SCAN": 533.87, "HSE06": 533.69, "PBEsol": 534.04}}, "electronic_permittivity_in_the_slab's_middle_in_r²SCAN": 3.2, "change_of_the_vacuum_level_from_the_clean_face's_in_r²SCAN_eV": -0.53}, "lines": [{"line": "O 1s", "atom": "O1", "which_is": "O in AcOH, bonded to C, and to Mg of the surface", "atoms_like_it_with_itself": 1, "bond_lengths_ang": {"C": [1.21], "surface Mg": [2.17]}, "height_over_the_clean_face's_outermost_heavy_atom_ang": 2.3, "binding_energy_eV": {"r²SCAN": null, "HSE06": null, "PBEsol": null}}, {"line": "C 1s", "atom": "C2", "which_is": "C in AcOH, bonded to 2 O and C", "atoms_like_it_with_itself": 1, "bond_lengths_ang": {"O": [1.21, 1.34], "C": [1.49]}, "height_over_the_clean_face's_outermost_heavy_atom_ang": 3.2, "binding_energy_eV": {"r²SCAN": null, "HSE06": null, "PBEsol": null}}, {"line": "O 1s", "atom": "O3", "which_is": "O in AcOH, bonded to H and C", "atoms_like_it_with_itself": 1, "bond_lengths_ang": {"H": [0.97], "C": [1.34]}, "height_over_the_clean_face's_outermost_heavy_atom_ang": 4.4, "doubt": "Its energy was slow to settle, probably as electrons drifted into a level that the hole pulls down. So every functional's value may include some or all of that transfer, and a measured line may be split, or lie higher. ", "binding_energy_eV": {"r²SCAN": 540.0, "HSE06": 540.1, "PBEsol": 539.91}, "shifts": [{"from": "the substrate's own line", "eV": {"r²SCAN": 6.13, "HSE06": 6.41, "PBEsol": 5.87}, "initial-state_part_in_r²SCAN_eV": 4.8, "final-state_part_in_r²SCAN_eV": 1.33}, {"from": "free AcOH's O bonded to H and C", "eV": {"r²SCAN": -0.14, "HSE06": -0.05, "PBEsol": -0.23}, "initial-state_part_in_r²SCAN_eV": 0.94, "final-state_part_in_r²SCAN_eV": -1.08}], "in_r²SCAN": {"bader_charge_without_and_with_the_hole_e": [-1.21, null], "species'_gain_of_bader_electrons_with_the_hole": 0.21, "correction_for_the_hole's_images_already_included_eV": 2.39}}, {"line": "C 1s", "atom": "C4", "which_is": "C in AcOH, bonded to 3 H and C", "atoms_like_it_with_itself": 1, "bond_lengths_ang": {"H": [1.09, 1.09, 1.09], "C": [1.49]}, "height_over_the_clean_face's_outermost_heavy_atom_ang": 3.0, "binding_energy_eV": {"r²SCAN": 290.92, "HSE06": 290.98, "PBEsol": 290.82}, "shifts": [{"from": "free AcOH's C bonded to 3 H and C", "eV": {"r²SCAN": -0.65, "HSE06": -0.63, "PBEsol": -0.74}, "initial-state_part_in_r²SCAN_eV": 0.53, "final-state_part_in_r²SCAN_eV": -1.18}], "in_r²SCAN": {"bader_charge_without_and_with_the_hole_e": [-0.07, -1.13], "species'_gain_of_bader_electrons_with_the_hole": 0.12, "correction_for_the_hole's_images_already_included_eV": 2.29}}, {"line": "Mg 2p3/2", "atom": "Mg5", "which_is": "surface Mg bonded to 5 O, and to O of the species", "atoms_like_it_with_itself": 1, "bond_lengths_ang": {"O": [2.11, 2.11, 2.13, 2.13, 2.2], "species O": [2.17]}, "height_over_the_clean_face's_outermost_heavy_atom_ang": 0.1, "binding_energy_eV": {"r²SCAN": 53.71, "HSE06": 53.78, "PBEsol": 53.59}, "shifts": [{"from": "the substrate's own line", "eV": {"r²SCAN": 0.57, "HSE06": 0.63, "PBEsol": 0.58}, "initial-state_part_in_r²SCAN_eV": 0.33, "final-state_part_in_r²SCAN_eV": 0.24}], "in_r²SCAN": {"bader_charge_without_and_with_the_hole_e": [1.69, 2.3], "correction_for_the_hole's_images_already_included_eV": 1.94}}], "agreement_of_the_functionals": {"shifts_whose_sign_they_agree_on": 3, "shifts_whose_sign_they_disagree_on": 0, "other_shifts_within_0.1_eV_of_zero_in_one_or_more": 1, "their_mean_span": "0.22 eV, or 12% of the shifts' mean size"}, "clean_face's_top_atoms'_binding_energies_in_r²SCAN_eV": ["O bonded to 5 Mg, 0.0 Å deep: 533.71", "Mg bonded to 5 O, 0.0 Å deep: 53.87"], "structure": {"about": "In Å, with z along the outward normal. The atoms with lines are numbered, and the rest of the species and the slab's nearest atoms follow.", "cell_ang": [[11.866, 0.0, 0.0], [0.0, 11.866, 0.0], [0.0, 0.0, 19.0]], "atoms": ["O1 0.00 0.00 0.00", "C2 -0.81 0.00 0.90", "O3 -0.42 -0.07 2.18", "C4 -2.29 0.06 0.74", "Mg5 -0.10 0.02 -2.17", "H -2.52 0.93 0.11", "H -2.81 0.12 1.69", "H -2.60 -0.83 0.19", "H 0.55 -0.12 2.17", "O 1.38 1.52 -2.28", "O 1.38 -1.47 -2.28", "O -1.61 1.52 -2.26", "O -1.61 -1.47 -2.26", "O -0.12 0.03 -4.37", "Mg -3.08 0.02 -2.33", "Mg 2.85 0.03 -2.31", "Mg -0.11 2.99 -2.31", "Mg -0.11 -2.94 -2.31", "Mg 1.36 1.50 -4.38", "Mg 1.36 -1.45 -4.38", "Mg -1.58 1.50 -4.38", "Mg -1.58 -1.45 -4.38", "O -4.56 1.51 -2.26", "O -4.56 -1.46 -2.26", "Mg -3.08 3.00 -2.32", "Mg -3.08 -2.95 -2.32"]}, "run_times": ["the ground state of a slab in VASP, in PBEsol and then r²SCAN and then HSE06, with its answer to a field (104 atoms): 714 s on 16 vCPUs (AMD EPYC).", "a core hole of a slab in VASP, in PBEsol and then r²SCAN and then HSE06, 5 runs (104 atoms): 311 to 618 s each on 16 vCPUs (AMD EPYC, Intel Xeon)."]}